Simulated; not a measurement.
{"series": "AlN with 6 X on cation sites and 6 La on cation sites, in a cell of 48 formula units, stress-free", "what_changes": "the element X", "about": "These values are gathered from the members' own records, and the series may have further members that aren't given here. A pair of members is compared in the methods that have both. The methods disagree on it if two put it in opposite orders, each by more than any stated margin, and it's otherwise too close to tell if one is within that margin. Signs are counted likewise. A percentage is null where the mean size is within the margin. Agreement between methods doesn't show that they're right.", "quantities": [{"quantity": "the wurtzite phase's gap, in eV", "methods_and_checks": ["DFT, from structures that the learned potential PET-MAD proposed. Each semilocal functional has its own relaxations, and any other method is a single point on those of r²SCAN+rVV10. The gap counts a defect's level. The nearest checks against measurements follow. The HSE06 gap, against AlScN, AlBN, AlYN and ZnMgO films: 12% off on 13 values (mark 10%); the changes are 39% off; 7 of 8 go the right way. This missed our marks."], "members": [{"member": "B", "r²SCAN+rVV10": 2.75, "r²SCAN": 2.74, "PBEsol": 2.3, "LDA": 2.38, "HSE06": 3.5}, {"member": "In", "r²SCAN+rVV10": 2.51, "r²SCAN": 2.53, "PBEsol": 2.02, "LDA": 2.14, "HSE06": 3.31}, {"member": "Ga", "r²SCAN+rVV10": 2.79, "r²SCAN": 2.8, "PBEsol": 2.25, "LDA": 2.36, "HSE06": 3.61}], "agreement": {"margin": 0.03, "all methods": {"on_each_member's_sign": {"agree": 3, "disagree": 0}, "on_each_pair's_order": {"agree": 2, "disagree": 1}}, "r²SCAN against r²SCAN+rVV10": {"on_each_member's_sign": {"agree": 3, "disagree": 0}, "on_each_pair's_order": {"agree": 3, "disagree": 0}, "mean_difference": 0.00667, "mean_absolute_difference_as_percent_of_the_mean_size": 0.5, "mean_absolute_difference_in_changes_between_members_as_percent_of_their_mean_size": 10.7}, "PBEsol against r²SCAN+rVV10": {"on_each_member's_sign": {"agree": 3, "disagree": 0}, "on_each_pair's_order": {"agree": 2, "disagree": 1}, "mean_difference": -0.493, "mean_absolute_difference_as_percent_of_the_mean_size": 18.4, "mean_absolute_difference_in_changes_between_members_as_percent_of_their_mean_size": 32.1}, "LDA against r²SCAN+rVV10": {"on_each_member's_sign": {"agree": 3, "disagree": 0}, "on_each_pair's_order": {"agree": 2, "disagree": 0, "too_close_to_tell": 1}, "mean_difference": -0.39, "mean_absolute_difference_as_percent_of_the_mean_size": 14.5, "mean_absolute_difference_in_changes_between_members_as_percent_of_their_mean_size": 21.4}, "HSE06 against r²SCAN+rVV10": {"on_each_member's_sign": {"agree": 3, "disagree": 0}, "on_each_pair's_order": {"agree": 3, "disagree": 0}, "mean_difference": 0.79, "mean_absolute_difference_as_percent_of_the_mean_size": 29.4, "mean_absolute_difference_in_changes_between_members_as_percent_of_their_mean_size": 25.0}}}, {"quantity": "the barrier to uniform reversal by the layered hexagonal structure, in meV per formula unit", "methods_and_checks": ["DFT, from structures that the learned potential PET-MAD proposed. Each semilocal functional has its own relaxations, and any other method is a single point on those of r²SCAN+rVV10. A barrier is its top over the starting state, so it leaves out the larger climb from any lower structure on the way. Barriers have no measured values. The nearest checks against measurements follow, for r²SCAN+rVV10. The steepest slope of a uniform reversal's energy against its polarisation, in stress-free cells, against alloy films' coercive fields: 4.0 times as large on 9 values (mark 50%). This missed our marks. In clamped AlScN it's 6 times. Films switch by nuclei and moving walls. That slope's relative changes, against those of coercive fields: the changes are 39% off; 12 of 14 go the right way. This met our marks."], "members": [{"member": "B", "r²SCAN+rVV10": 283.6, "r²SCAN": 288.4, "PBEsol": 247.3, "LDA": 249.5, "HSE06": 282.5}, {"member": "In", "r²SCAN+rVV10": 306.0, "r²SCAN": 310.7, "PBEsol": 265.7, "LDA": 272.2, "HSE06": 303.0}, {"member": "Ga", "r²SCAN+rVV10": 309.0, "r²SCAN": 314.5, "PBEsol": 264.6, "LDA": 271.2, "HSE06": 303.7}], "agreement": {"margin": 2.0, "all methods": {"on_each_member's_sign": {"agree": 3, "disagree": 0}, "on_each_pair's_order": {"agree": 2, "disagree": 0, "too_close_to_tell": 1}}, "r²SCAN against r²SCAN+rVV10": {"on_each_member's_sign": {"agree": 3, "disagree": 0}, "on_each_pair's_order": {"agree": 3, "disagree": 0}, "mean_difference": 5.0, "mean_absolute_difference_as_percent_of_the_mean_size": 1.7, "mean_absolute_difference_in_changes_between_members_as_percent_of_their_mean_size": 3.1}, "PBEsol against r²SCAN+rVV10": {"on_each_member's_sign": {"agree": 3, "disagree": 0}, "on_each_pair's_order": {"agree": 2, "disagree": 0, "too_close_to_tell": 1}, "mean_difference": -40.3, "mean_absolute_difference_as_percent_of_the_mean_size": 13.5, "mean_absolute_difference_in_changes_between_members_as_percent_of_their_mean_size": 31.9}, "LDA against r²SCAN+rVV10": {"on_each_member's_sign": {"agree": 3, "disagree": 0}, "on_each_pair's_order": {"agree": 2, "disagree": 0, "too_close_to_tell": 1}, "mean_difference": -35.2, "mean_absolute_difference_as_percent_of_the_mean_size": 11.8, "mean_absolute_difference_in_changes_between_members_as_percent_of_their_mean_size": 15.7}, "HSE06 against r²SCAN+rVV10": {"on_each_member's_sign": {"agree": 3, "disagree": 0}, "on_each_pair's_order": {"agree": 2, "disagree": 0, "too_close_to_tell": 1}, "mean_difference": -3.13, "mean_absolute_difference_as_percent_of_the_mean_size": 1.0, "mean_absolute_difference_in_changes_between_members_as_percent_of_their_mean_size": 16.5}}}, {"quantity": "the barrier on the lowest free path found, in meV per formula unit", "methods_and_checks": ["DFT, from structures that the learned potential PET-MAD proposed. Each semilocal functional has its own relaxations, and any other method is a single point on those of r²SCAN+rVV10. A barrier is its top over the starting state, so it leaves out the larger climb from any lower structure on the way. On a free path the rows of atoms needn't reverse in step, so its barrier depends on the cell's size. The main method is r²SCAN+rVV10. The other methods have only the saddle that is highest in the main one. Barriers have no measured values. The nearest checks against measurements follow, for r²SCAN+rVV10. The steepest slope of a uniform reversal's energy against its polarisation, in stress-free cells, against alloy films' coercive fields: 4.0 times as large on 9 values (mark 50%). This missed our marks. In clamped AlScN it's 6 times. Films switch by nuclei and moving walls. That slope's relative changes, against those of coercive fields: the changes are 39% off; 12 of 14 go the right way. This met our marks."], "members": [{"member": "B", "r²SCAN+rVV10": 32.8, "r²SCAN": 28.1, "PBEsol": 31.8, "LDA": 36.0, "HSE06": 25.4}, {"member": "In", "r²SCAN+rVV10": 46.7, "r²SCAN": 40.1, "PBEsol": 50.2, "LDA": 54.9, "HSE06": 39.3}, {"member": "Ga", "r²SCAN+rVV10": 48.3, "r²SCAN": 44.3, "PBEsol": 49.3, "LDA": 52.2, "HSE06": 44.5}], "agreement": {"margin": 2.0, "all methods": {"on_each_member's_sign": {"agree": 3, "disagree": 0}, "on_each_pair's_order": {"agree": 2, "disagree": 1}}, "r²SCAN against r²SCAN+rVV10": {"on_each_member's_sign": {"agree": 3, "disagree": 0}, "on_each_pair's_order": {"agree": 2, "disagree": 0, "too_close_to_tell": 1}, "mean_difference": -5.1, "mean_absolute_difference_as_percent_of_the_mean_size": 12.0, "mean_absolute_difference_in_changes_between_members_as_percent_of_their_mean_size": 16.8}, "PBEsol against r²SCAN+rVV10": {"on_each_member's_sign": {"agree": 3, "disagree": 0}, "on_each_pair's_order": {"agree": 2, "disagree": 0, "too_close_to_tell": 1}, "mean_difference": 1.17, "mean_absolute_difference_as_percent_of_the_mean_size": 4.3, "mean_absolute_difference_in_changes_between_members_as_percent_of_their_mean_size": 29.0}, "LDA against r²SCAN+rVV10": {"on_each_member's_sign": {"agree": 3, "disagree": 0}, "on_each_pair's_order": {"agree": 2, "disagree": 0, "too_close_to_tell": 1}, "mean_difference": 5.1, "mean_absolute_difference_as_percent_of_the_mean_size": 12.0, "mean_absolute_difference_in_changes_between_members_as_percent_of_their_mean_size": 32.3}, "HSE06 against r²SCAN+rVV10": {"on_each_member's_sign": {"agree": 3, "disagree": 0}, "on_each_pair's_order": {"agree": 2, "disagree": 0, "too_close_to_tell": 1}, "mean_difference": -6.2, "mean_absolute_difference_as_percent_of_the_mean_size": 14.6, "mean_absolute_difference_in_changes_between_members_as_percent_of_their_mean_size": 23.2}}}, {"quantity": "the polarisation that reverses by the layered hexagonal structure, in μC/cm²", "methods_and_checks": ["DFT, from structures that the learned potential PET-MAD proposed. Each semilocal functional has its own relaxations, and any other method is a single point on those of r²SCAN+rVV10. The nearest checks against measurements follow, for r²SCAN+rVV10. The polarisation, against the remanent one of AlScN, AlBN, AlYN, AlGdN, GaScN and ZnMgO films: 7% off on 15 values (mark 10%); the changes are 37% off; 6 of 6 go the right way. This met our marks."], "members": [{"member": "B", "r²SCAN+rVV10": 128.7, "r²SCAN": 128.1, "PBEsol": 128.1, "LDA": 130.5}, {"member": "In", "r²SCAN+rVV10": 121.0, "r²SCAN": 120.7, "PBEsol": 120.5, "LDA": 122.5}, {"member": "Ga", "r²SCAN+rVV10": 125.4, "r²SCAN": 125.0, "PBEsol": 124.5, "LDA": 126.6}], "agreement": {"margin": 0.3, "all methods": {"on_each_member's_sign": {"agree": 3, "disagree": 0}, "on_each_pair's_order": {"agree": 3, "disagree": 0}}, "r²SCAN against r²SCAN+rVV10": {"on_each_member's_sign": {"agree": 3, "disagree": 0}, "on_each_pair's_order": {"agree": 3, "disagree": 0}, "mean_difference": -0.433, "mean_absolute_difference_as_percent_of_the_mean_size": 0.3, "mean_absolute_difference_in_changes_between_members_as_percent_of_their_mean_size": 3.9}, "PBEsol against r²SCAN+rVV10": {"on_each_member's_sign": {"agree": 3, "disagree": 0}, "on_each_pair's_order": {"agree": 3, "disagree": 0}, "mean_difference": -0.667, "mean_absolute_difference_as_percent_of_the_mean_size": 0.5, "mean_absolute_difference_in_changes_between_members_as_percent_of_their_mean_size": 5.2}, "LDA against r²SCAN+rVV10": {"on_each_member's_sign": {"agree": 3, "disagree": 0}, "on_each_pair's_order": {"agree": 3, "disagree": 0}, "mean_difference": 1.5, "mean_absolute_difference_as_percent_of_the_mean_size": 1.2, "mean_absolute_difference_in_changes_between_members_as_percent_of_their_mean_size": 7.8}}}]}